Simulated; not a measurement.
{"formula": "Na2TaPN4", "space_group": "I-4", "property": "refractive index and optical absorption", "method": {"name": "r²SCAN by independent particles, moved to HSE06's gap, without excitons, local fields, phonons or spin–orbit coupling", "program": "dft", "known_error": "In our tests on 54 crystals with direct gaps over 1.2 eV, it missed the refractive index measured below the gap by 3% on average, while Abbe numbers were about a quarter too high, and absorption near the edge was often only half the measured."}, "notes": ["Coordinates of k are in the reciprocal axes of the conventional cell.", "The remaining notes are on the crystal's structure and ground state.", "The gap in r²SCAN is typically 20 to 30% too narrow, by our tests."], "structure": {"cell": {"a": 5.195, "c": 8.01}, "sites": [["Na", "2a", 0, 0, 0], ["Na", "2c", 0, 0.5, 0.25], ["Ta", "2b", 0, 0, 0.5], ["P", "2d", 0, 0.5, 0.75], ["N", "8g", 0.1347, 0.2765, 0.634]], "relaxed_in": "r²SCAN", "starting_structure": "a calculated one from the Open Quantum Materials Database"}, "values": {"refractive_index_at_long_wavelengths": 2.11, "electronic_permittivity": 4.45, "refractive_index_at_589_nm": 2.18, "refractive_index_at_589_nm_by_polarisation": {"across c": 2.17, "along c": 2.19}, "birefringence_at_long_wavelengths": 0.019, "birefringence_at_589_nm": 0.02, "abbe_number": 23, "onset_of_direct_absorption_at_1_per_μm_eV": 4.41, "onset_above_band_gap_eV": 0.3, "onset_of_direct_absorption_at_10_per_μm_eV": 4.52, "direct_absorption_at_589_nm_per_μm": 0, "efficiency_of_an_ideal_solar_cell_0.5_μm_thick_by_direct_absorption_percent": 0.0}, "ground_state": {"method": "r²SCAN", "program": "dft", "energy_above_hull_meV_per_atom": 35, "magnetic_order": "none"}, "notes_on_the_results": {"notes": ["Every transition is moved up by 0.75 eV, which makes the least direct gap 4.40 eV, as in HSE06. The band gap in HSE06 is 4.10 eV, and without phonons nothing is absorbed between the two.", "The transition across r²SCAN's least direct gap, at a point near k = (0, 0, 0.25), is allowed: its Kane energy 2|p|²/m is 1.72 eV, as a mean over polarisations (2.6 across c and 0.00 along c). That is summed over the 2 transitions within about 0.03 eV of the lowest.", "The polarisations' onsets lie close together: their spread, from where one reaches 1 per μm to where all do, is 0.05 eV.", "Up to 11 eV, the mean ε₂, smoothed by 0.1 eV, has peaks of 7.1 at 6.0 eV and 4.2 at 10.1 eV.", "The onsets share the error of HSE06's gap. In our tests on crystals other than halides to which it gave 4 to 6 eV, HSE06 missed 14 measured band gaps by 0.4 eV on average, nearly always too narrow, and 28 edges of absorption by as much, either way."]}, "run_times": {"this_property": ["HSE06 single point with band energies (8 atoms, 4×4×4 k-mesh, bands at 4 k-points): 18 s on 16 vCPUs (Intel Xeon).", "r²SCAN single point with independent-particle optics (8 atoms, 144 k-points, 36-point k-mesh for the optics, 58 bands, k·p interpolation between the k-points): 56 s on 4 vCPUs (Intel Xeon).", "r²SCAN single point with independent-particle optics (8 atoms, 144 k-points, 1 k-point for the optics, 20 empty bands): 14 s on 4 vCPUs (Intel Xeon).", "Together these used 9.5 vCPU-minutes."]}}